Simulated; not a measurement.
{"formula": "CaZn2GaAl", "space_group": "I-4m2", "property": "orbital make-up of the electronic states", "method": {"name": "r²SCAN, with Löwdin's projections of the states", "program": "our DFT code", "known_error": "In our tests on 61 crystals, our DFT code and VASP agreed within 0.05 eV on a centre and 1 point on a share nine times in ten, but another choice of orbitals often changes a share by 10 to 60% of itself, and typically moves a centre by 0.1 eV, or by 0.3 for an early metal's d and 0.7 for a metal's p."}, "notes": ["Our DFT code projects the states on free atoms' orbitals, made orthogonal by Löwdin's method, and our own script averages over energy, so counts and shares are approximate.", "A shell's centre is the mean energy of the middle 80% of its filled states, over all its element's atoms, and its marks are the means around their 10% and 90% points. Its count includes its share of the bonds, so a formally empty shell has one too.", "In our tests against measurement (in arXiv:1505.05245 and arXiv:2007.11150), r²SCAN put the d states of Zn and Cd 1.6 to 3.2 eV too high.", "Energies are from the Fermi level, and states are counted down to −17 eV. A shell may have gaps between its marks, so its centre is a mean and needn't be a level. Weight in a distant band can pull a mark far out, and the centre too.", "Densities of states are of both spins, and are converged to about 5%, except beside narrow peaks and in dips. Those at the Fermi level are averaged over about 0.1 eV, so beside a steep edge they take in its tail.", "The rest of the states lies in shells that aren't named, such as most elements' outer s, or in no orbital, as between the atoms. Most metals' empty p shells aren't projected on, so their neighbours' counts and shares take in part of that weight.", "The empty d shell of Ca is projected on for the shares, and not for the counts.", "The d shell of Ca is wide enough to take in part of the neighbours' states, so its weight at the Fermi level can be too high."], "caution": "The crystal's structure or ground state is in some doubt; see the notes after the results.", "structure": {"cell": {"a": 4.082, "c": 11.265}, "sites": [["Ca", "2a", 0, 0, 0], ["Zn", "4e", 0, 0, 0.3911], ["Ga", "2c", 0, 0.5, 0.25], ["Al", "2d", 0, 0.5, 0.75]], "relaxed_in": "r²SCAN", "starting_structure": "a calculated one from the Open Quantum Materials Database"}, "values": {"filled_shells": {"Zn 3d": {"electrons_per_atom": 9.9, "centre_eV": -7.57, "lower_mark_eV": -7.9, "upper_mark_eV": -7.2}, "Ga 4s": {"electrons_per_atom": 1.3, "centre_eV": -6.35, "lower_mark_eV": -9.5, "upper_mark_eV": -2.2}, "Ga 4p": {"electrons_per_atom": 3.0, "centre_eV": -3.02, "lower_mark_eV": -7.3, "upper_mark_eV": -0.6}, "Al 3p": {"electrons_per_atom": 2.8, "centre_eV": -3.16, "lower_mark_eV": -8.0, "upper_mark_eV": -0.6}}, "states_at_the_fermi_level_per_eV_per_atom": 0.34, "mean_states_per_eV_per_atom_in_ranges_from_the_fermi_level": {"−1.5 to 0 eV": 0.42, "−0.3 to 0 eV": 0.34, "0 to 0.3 eV": 0.34, "0 to 1.5 eV": 0.23}, "shares_at_the_fermi_level_percent": {"Ga 4p": 24, "Ca 3d": 22, "Al 3p": 21, "Ga 4s": 2, "Zn 3d": 1, "the rest": 30}, "states_at_the_fermi_level_per_eV_per_atom_of_its_element": {"Ca 3d": 0.37, "Zn 3d": 0.01, "Ga 4s": 0.035, "Ga 4p": 0.41, "Al 3p": 0.36}}, "ground_state": {"method": "r²SCAN", "program": "our DFT code", "energy_above_hull_meV_per_atom": 25, "magnetic_order": "none"}, "notes_on_the_results": {"notes": ["Within 1.5 eV of the Fermi level the density of states, per eV and atom and averaged over about 0.1 eV, is highest (0.52) at −1.25 eV. Within 1.5 eV of the Fermi level it is lowest (0.14) at +1.00 eV.", "The remaining notes are on the crystal's structure and ground state.", "Another structure of this formula, one from Alexandria in space group Imm2, lies 18 meV per atom below the crystal."]}, "run_times": {"this_property": ["Our DFT code, r²SCAN single point with density of states, 2 runs (5 atoms, 9×9×9 k-mesh, 17×17×17 k-mesh for the density of states): 45 to 61 s each on 4 vCPUs.", "Of these, the runs added for the analysis of the shells (methods run: r²SCAN) used 4.1 vCPU-minutes.", "Of these, the runs added for the analysis of the Fermi level (methods run: r²SCAN) used 3.0 vCPU-minutes.", "A calculation may also rest on runs that weren't added for it."]}}